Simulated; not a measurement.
{"formula": "K3SnGe2Br9", "space_group": "P-3m1", "property": "orbital make-up of the electronic states", "method": {"name": "r²SCAN+rVV10, with Löwdin's projections of the states", "program": "our DFT code", "known_error": "In our tests on 61 crystals, our DFT code and VASP agreed within 0.05 eV on a centre and 1 point on a share nine times in ten, but another choice of orbitals often changes a share by 10 to 60% of itself, and typically moves a centre by 0.1 eV, or by 0.3 for an early metal's d and 0.7 for a metal's p."}, "notes": ["Our DFT code projects the states on free atoms' orbitals, made orthogonal by Löwdin's method, and our own script averages over energy, so counts and shares are approximate.", "A shell's centre is the mean energy of the middle 80% of its filled states, over all its element's atoms, and its marks are the means around their 10% and 90% points. Its count includes its share of the bonds, so a formally empty shell has one too.", "Energies are from the valence-band top, and states are counted down to −17 eV. A shell may have gaps between its marks, so its centre is a mean and needn't be a level. Weight in a distant band can pull a mark far out, and the centre too.", "The shares of the highest filled and the lowest empty state are means over any states that are degenerate with them. Those within 0.3 eV can differ, since a flatter band nearby can outweigh that state.", "The rest of the states lies in shells that aren't named, such as most elements' outer s, or in no orbital, as between the atoms. Most metals' empty p shells aren't projected on, so their neighbours' counts and shares take in part of that weight.", "These states are calculated without spin–orbit coupling, which would split Br 4p and Sn 5p, and could mix or swap the make-up of the band edges.", "The remaining notes are on the crystal's structure and ground state.", "The ground state's two gaps alone don't show whether spin–orbit coupling has inverted the bands.", "With spin–orbit coupling a gap in r²SCAN+rVV10 is usually too narrow, unless the bands are inverted, so it needn't be nearer the real one than the gap without."], "caution": "Some of these results are doubtful; see the notes after them.", "structure": {"cell": {"a": 7.777, "c": 9.783}, "sites": [["K", "1a", 0, 0, 0], ["K", "2d", "1/3", "2/3", 0.2798], ["Sn", "1b", 0, 0, 0.5], ["Ge", "2d", "1/3", "2/3", 0.8344], ["Br", "3e", 0.5, 0, 0], ["Br", "6i", 0.1685, 0.8315, 0.679]], "relaxed_in": "r²SCAN+rVV10", "starting_structure": "a calculated one from the Alexandria database"}, "values": {"filled_shells": {"K 3p": {"electrons_per_atom": 6.0, "centre_eV": -15.26, "lower_mark_eV": -15.3, "upper_mark_eV": -15.2}, "Sn 5s": {"electrons_per_atom": 1.9, "centre_eV": -6.57, "lower_mark_eV": -10.5, "upper_mark_eV": -1.6}, "Sn 5p": {"electrons_per_atom": 1.6, "centre_eV": null, "lower_mark_eV": null, "upper_mark_eV": -2.8}, "Ge 4s": {"electrons_per_atom": 1.9, "centre_eV": -7.84, "lower_mark_eV": -11.7, "upper_mark_eV": -2.0}, "Ge 4p": {"electrons_per_atom": 1.8, "centre_eV": null, "lower_mark_eV": null, "upper_mark_eV": -2.7}, "Br 4p": {"electrons_per_atom": 5.4, "centre_eV": -3.88, "lower_mark_eV": -5.9, "upper_mark_eV": -2.8}}, "shares_within_0.3_eV_of_the_valence_band_top_percent": {"Br 4p": 51, "Ge 4s": 22, "Sn 5s": 15, "Ge 4p": 7, "Sn 5p": 3, "the rest": 2}, "shares_within_0.3_eV_of_the_conduction_band_bottom_percent": {"Ge 4p": 54, "Sn 5p": 28, "Br 4p": 4, "the rest": 14}, "shares_of_the_highest_filled_state_percent": {"Br 4p": 58, "Ge 4s": 25, "Sn 5s": 16, "the rest": 1}, "shares_of_the_lowest_empty_state_percent": {"Ge 4p": 55, "Sn 5p": 31, "the rest": 14}}, "ground_state": {"method": "r²SCAN+rVV10", "program": "our DFT code", "energy_above_hull_meV_per_atom": 71, "magnetic_order": "none"}, "notes_on_the_results": {"notes": ["Part of Sn 5p lies far down, among the s bands, which pull its lower mark down to −16.2 eV, and can pull its centre too, which comes out at −6.52 eV, so neither is given as a value.", "Part of Ge 4p lies far down, among the s bands, which pull its lower mark down to −16.2 eV, and can pull its centre too, which comes out at −6.47 eV, so neither is given as a value.", "The highest energy at which K 3p holds most of the states is −15.20 eV, and the next band begins 4.90 eV above that.", "At the valence-band top the band is so light that few k-points lie near it, so the shares within 0.3 eV of it may be off by 10 points.", "The remaining notes are on the crystal's structure and ground state.", "In r²SCAN+rVV10, a gap as narrow as this crystal's is often half the real one, or less."]}, "run_times": {"this_property": ["Our DFT code, r²SCAN+rVV10 single point with density of states (15 atoms, 75 k-points, 486-point k-mesh for the density of states): 21 s on 16 vCPUs (Intel Xeon)."]}}